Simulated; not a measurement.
{"formula": "Sr8Ca", "space_group": "I4/mmm", "property": "magnetic ground state among collinear orders", "method": {"name": "r²SCAN", "program": "dft", "known_error": "On metals with no moment on V to Ni or in an f shell in our tests, it told rightly whether a magnet has a net moment or is an antiferromagnet in 4 of 7, gave moments to 7 of 18 that have no magnetic order, and made weak magnets' moments several times too large. Its competing phases and elements may have used any of our builds. Put on one zero, their energies agreed within 0.13 meV per atom in nine of ten, but about one magnetic run in fifty ended in another state."}, "notes": ["The moments are spins alone, and a site's is that within a sphere whose radius is about 0.4 of its atom's shortest bond.", "A label such as Sr1 counts that element's sites, in the structure's order."], "caution": "Some of these results are doubtful; see the notes after them.", "values": {"magnetic_order": "ferromagnetic", "kind_of_order_is_decided_in_this_method": false, "net_moment_μB_per_formula_unit": 1.46, "magnetisation_T": 0.034, "site_moments_μB": {"Sr1": 0.05, "Sr2": 0.05, "Ca": 0.04}, "spin_polarisation_at_fermi_level_percent": -7, "list_of_orders": [{"order": "parallel spins", "energy_meV_per_magnetic_atom": 0}, {"order": "no moments", "energy_meV_per_magnetic_atom": 8.2}]}, "structure": {"cell": {"a": 12.878, "c": 6.01}, "sites": [["Sr", "8h", 0.336, 0.336, 0], ["Sr", "8i", 0.3305, 0, 0], ["Ca", "2a", 0, 0, 0]], "relaxed_in": "r²SCAN", "starting_structure": "a calculated one from the Alexandria database"}, "ground_state": {"method": "r²SCAN", "program": "dft", "energy_above_hull_meV_per_atom": 10}, "notes_on_the_results": {"notes": ["By their coarse meshes of k-points, the list's energies can be several meV off.", "The polarisation is averaged over about 0.1 eV, and is negative since it favours the minority spin.", "The magnetic order is undecided, since a rougher run with opposed spins, which are slight within the atomic spheres, ended near or below parallel spins and wasn't followed up. The values are for the lowest of the other states. DFT often gives a metal weak moments that the real one lacks, so this one's may not be real.", "No state is clearly lower than this one, of those found from eight collinear starts. The list's distances and energies, per Sr or Ca atom, are from rougher runs with fewer k-points, on the structure relaxed from parallel spins. With the two compared states relaxed and with the full k-points, the best other state lies 5.4 meV per Sr or Ca atom higher. Most of the moment lies outside the spheres of the atoms that count as magnetic, so these energies aren't couplings between those atoms' spins. One rougher run, whose opposed spins are slight within the atomic spheres, ended 1.5 meV per Sr or Ca atom above parallel spins, and isn't counted among the other states. So parallel spins may lead by less or not at all."]}}